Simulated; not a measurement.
{"formula": "AgScSnS4", "space_group": "Imma", "property": "infrared spectrum", "method": {"name": "r²SCAN, from the harmonic vibrations at Γ and the Born charges", "program": "dft", "known_error": "In our tests of r²SCAN on 200 measured infrared and Raman lines of 41 crystals, half of the frequencies were within 1.6% and nine in ten within 7%, soft ones worst, but no intensity was compared with a measurement."}, "notes": ["By symmetry, the optical modes are 5Ag + 2B1g + 4B2g + 4B3g, seen in Raman spectra alone; 8B1u + 6B2u + 6B3u, seen in infrared spectra alone; and 4Au, seen in neither.", "Only a few kinds of bond are examined in naming a mode's motion, so it may also stretch others.", "The lines are at their harmonic, transverse frequencies. Stability away from Γ wasn't calculated. Intensities are areas, averaged over directions and for a mole of the formula as it's written. A relative one has the largest as 100, and is null where symmetry forbids the line. Brackets give the direction of the field that is absorbed. Only the main shares of the kinetic energy are given.", "The values leave out spin–orbit coupling.", "The remaining notes are on the crystal's structure and ground state.", "r²SCAN puts Cu's and Ag's filled d levels too high, so such a compound's gap is typically 0.6 to 1.1 eV too narrow, and can close."], "structure": {"cell": {"a": 7.577, "b": 7.634, "c": 10.777}, "sites": [["Ag", "4e", 0, 0.25, 0.6343], ["Sc", "4c", 0.25, 0.25, 0.25], ["Sn", "4a", 0, 0, 0], ["S", "8h", 0, 0.0203, 0.2373], ["S", "8i", 0.2323, 0.25, 0.0065]], "relaxed_in": "r²SCAN", "starting_structure": "a calculated one from the Alexandria database"}, "values": {"infrared_active_lines": 20, "strongest_line_cm-1": 248, "its_intensity_km_per_mol": 976, "total_intensity_km_per_mol": 3334, "highest_polar_longitudinal_frequency_cm-1": 363, "lines": [{"frequency_cm-1": 62, "symmetry": "B2u (∥ b)", "relative_intensity": 0, "raman_active": false, "kinetic_energy": "Sn 61%, S 22%"}, {"frequency_cm-1": 62, "symmetry": "B3u (∥ a)", "relative_intensity": 0, "raman_active": false, "kinetic_energy": "Ag 63%, S 18%"}, {"frequency_cm-1": 66, "symmetry": "B2g", "relative_intensity": null, "raman_active": true, "kinetic_energy": "Ag 98%"}, {"frequency_cm-1": 66, "symmetry": "B2u (∥ b)", "relative_intensity": 0, "raman_active": false, "kinetic_energy": "Ag 44%, Sn 41%"}, {"frequency_cm-1": 68, "symmetry": "Au", "relative_intensity": null, "raman_active": false, "kinetic_energy": "Sn 73%, S 18%"}, {"frequency_cm-1": 73, "symmetry": "B3u (∥ a)", "relative_intensity": 0, "raman_active": false, "kinetic_energy": "Sc 49%, S 32%, Sn 19%"}, {"frequency_cm-1": 74, "symmetry": "B1u (∥ c)", "relative_intensity": 0, "raman_active": false, "kinetic_energy": "Ag 59%, Sn 21%"}, {"frequency_cm-1": 77, "symmetry": "Ag", "relative_intensity": null, "raman_active": true, "kinetic_energy": "Ag 97%"}, {"frequency_cm-1": 84, "symmetry": "B3g", "relative_intensity": null, "raman_active": true, "kinetic_energy": "Ag 95%"}, {"frequency_cm-1": 108, "symmetry": "B1u (∥ c)", "relative_intensity": 0, "raman_active": false, "kinetic_energy": "Sn 52%, Sc 37%"}, {"frequency_cm-1": 114, "symmetry": "Au", "relative_intensity": null, "raman_active": false, "kinetic_energy": "Sc 58%, S 25%, Sn 17%"}, {"frequency_cm-1": 176, "symmetry": "B1u (∥ c)", "relative_intensity": 12, "raman_active": false, "kinetic_energy": "Sn 51%, S 21%, Sc 17%"}, {"frequency_cm-1": 176, "symmetry": "B3u (∥ a)", "relative_intensity": 7, "raman_active": false, "kinetic_energy": "Sc 45%, S 28%, Sn 17%"}, {"frequency_cm-1": 177, "symmetry": "B3g", "relative_intensity": null, "raman_active": true, "kinetic_energy": "S 100%", "motion": "stretches Sn–S"}, {"frequency_cm-1": 178, "symmetry": "B2u (∥ b)", "relative_intensity": 20, "raman_active": false, "kinetic_energy": "Sn 33%, S 29%, Ag 21%"}, {"frequency_cm-1": 186, "symmetry": "B1g", "relative_intensity": null, "raman_active": true, "kinetic_energy": "S 100%", "motion": "stretches Sn–S"}, {"frequency_cm-1": 193, "symmetry": "B2g", "relative_intensity": null, "raman_active": true, "kinetic_energy": "S 100%"}, {"frequency_cm-1": 214, "symmetry": "Ag", "relative_intensity": null, "raman_active": true, "kinetic_energy": "S 100%"}, {"frequency_cm-1": 215, "symmetry": "B1g", "relative_intensity": null, "raman_active": true, "kinetic_energy": "S 100%"}, {"frequency_cm-1": 219, "symmetry": "B2u (∥ b)", "relative_intensity": 20, "raman_active": false, "kinetic_energy": "S 79%, Sn 20%", "motion": "stretches Sn–S"}, {"frequency_cm-1": 226, "symmetry": "B3u (∥ a)", "relative_intensity": 10, "raman_active": false, "kinetic_energy": "S 71%, Sc 18%", "motion": "stretches Sn–S"}, {"frequency_cm-1": 229, "symmetry": "Au", "relative_intensity": null, "raman_active": false, "kinetic_energy": "S 76%, Sc 16%", "motion": "stretches Sn–S"}, {"frequency_cm-1": 237, "symmetry": "B1u (∥ c)", "relative_intensity": 48, "raman_active": false, "kinetic_energy": "S 63%, Sn 23%", "motion": "stretches Sn–S"}, {"frequency_cm-1": 240, "symmetry": "B2u (∥ b)", "relative_intensity": 44, "raman_active": false, "kinetic_energy": "S 67%, Sc 23%", "motion": "stretches Sn–S"}, {"frequency_cm-1": 248, "symmetry": "B1u (∥ c)", "relative_intensity": 39, "raman_active": false, "kinetic_energy": "Sc 65%, S 27%"}, {"frequency_cm-1": 248, "symmetry": "B3u (∥ a)", "relative_intensity": 100, "raman_active": false, "kinetic_energy": "S 52%, Sc 43%"}, {"frequency_cm-1": 252, "symmetry": "B2g", "relative_intensity": null, "raman_active": true, "kinetic_energy": "S 99%"}, {"frequency_cm-1": 255, "symmetry": "Ag", "relative_intensity": null, "raman_active": true, "kinetic_energy": "S 99%"}, {"frequency_cm-1": 257, "symmetry": "B3g", "relative_intensity": null, "raman_active": true, "kinetic_energy": "S 98%"}, {"frequency_cm-1": 272, "symmetry": "Au", "relative_intensity": null, "raman_active": false, "kinetic_energy": "S 81%, Sc 17%"}, {"frequency_cm-1": 274, "symmetry": "B1u (∥ c)", "relative_intensity": 2, "raman_active": false, "kinetic_energy": "S 87%", "motion": "stretches Sn–S"}, {"frequency_cm-1": 304, "symmetry": "B2g", "relative_intensity": null, "raman_active": true, "kinetic_energy": "S 99%"}, {"frequency_cm-1": 305, "symmetry": "Ag", "relative_intensity": null, "raman_active": true, "kinetic_energy": "S 98%", "motion": "stretches Ag–S and Sn–S"}, {"frequency_cm-1": 305, "symmetry": "B3g", "relative_intensity": null, "raman_active": true, "kinetic_energy": "S 97%", "motion": "stretches Ag–S and Sn–S"}, {"frequency_cm-1": 321, "symmetry": "B3u (∥ a)", "relative_intensity": 2, "raman_active": false, "kinetic_energy": "S 67%, Sc 19%", "motion": "stretches Ag–S and Sn–S"}, {"frequency_cm-1": 325, "symmetry": "B1u (∥ c)", "relative_intensity": 10, "raman_active": false, "kinetic_energy": "S 71%, Sc 19%", "motion": "stretches Ag–S and Sn–S"}, {"frequency_cm-1": 338, "symmetry": "B2u (∥ b)", "relative_intensity": 26, "raman_active": false, "kinetic_energy": "S 58%, Sc 33%", "motion": "stretches Ag–S"}, {"frequency_cm-1": 349, "symmetry": "Ag", "relative_intensity": null, "raman_active": true, "kinetic_energy": "S 100%", "motion": "stretches Ag–S"}, {"frequency_cm-1": 357, "symmetry": "B1u (∥ c)", "relative_intensity": 0, "raman_active": false, "kinetic_energy": "S 74%, Sc 22%", "motion": "stretches Ag–S"}]}, "ground_state": {"method": "r²SCAN", "program": "dft", "energy_above_hull_meV_per_atom": 0, "magnetic_order": "none"}, "notes_on_the_results": {"notes": ["The Born charges, as means over directions and each element's atoms, are 0.97 for Ag, 3.79 for Sc, 4.02 for Sn and −2.19 for S. A line's dipole needn't follow from the mean Born charges, since their principal values run from 2.49 to 5.76 for Sc, from 2.91 to 5.71 for Sn and from −2.61 to −1.63 for S."]}, "run_times": {"this_property": ["r²SCAN DFPT Γ-point phonons, permittivity and Born charges with their ground state (14 atoms, 5×5×5 k-mesh, further k-points of its own for the field's response): 2.0 min on 16 vCPUs (AMD EPYC)."]}}